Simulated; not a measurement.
{"step": "SiI3CH3* → SiI2CH3* + I*", "face": "Cu(111)", "about": "Part of a network of reactions for the thermal atomic layer deposition of Cu on itself. The slab was cut from the crystal at rev-vdW-DF2's lattice (a = 3.608 Å), and is 6.2 Å thick, with its lowest 50% of atoms held. In rev-vdW-DF2's tests of this slab with Cl, CO and an adatom, a finer k-mesh than the energies' moved an energy of adsorption by up to 0.02 eV (1.4%), a wider cell (where the site was the same) by 0.03 eV (2.2%), and more held layers by 0.04 eV (3.0%), where the percentages are of those energies' mean size.", "method": "Plane-wave PAW DFT in our DFT code. rev-vdW-DF2 made the structures and vibrations, from starts that learned potentials proposed, and r²SCAN+rVV10, optB88-vdW and RPBE are single points on those structures. optB88-vdW is close kin to rev-vdW-DF2, so their agreement shows little, and RPBE has no dispersion, so it binds large fragments too weakly. A star marks what is adsorbed. Each fragment is alone in its cell on a clean face, where a film that grows is crowded and rough. Energies are electronic, with no zero-point energy unless they say so. The slab is Cu64, with its lowest 32 atoms held, in a cell of 0.90 nm² by 25 Å, with a dipole correction. Its k-mesh is 2×2 shifted for structures and 4×4 shifted for energies, which are extrapolated from a Gaussian smearing of 0.2 eV. Each energy had a search for lower electronic states. rev-vdW-DF2's also tested for a magnet, and the other methods have spin only where it found one. Wavenumbers are with the slab held still, so by the reduced mass the stretch of a bond to one of its atoms is too low, by up to about half where that atom is much the lighter. Reactants and products are each at their lowest found, and apart, from runs that aren't among those timed here. For a metal complex that any cycle doses, a whole silane, H2, O2, O3 and N2O, that is only among the forms in which it lands from the gas. Free molecules and solids were relaxed in rev-vdW-DF2 too, in cells and meshes of their own, and each method has one cutoff for them and the slab. Atoms count as bonded within 1.22 times the sum of their covalent radii plus 0.1 Å, and hollows of different stacking aren't told apart.", "search": "The learned potential PET-MAD began 18 scans and 40 guesses with the bonds half made, and refined the lowest, which it also tried at 24 other places. Another learned potential climbed from 32 copies of the lowest tops. DFT tried 3 of the lowest paths, and a lower one may exist. Moves between sites and conformers are taken to be faster than the step. One calculator jumped between all these structures, which is the likely cause of any warning on its trajectory's energy.", "known_errors": ["Against 15 barriers of small molecules on Ru, Rh, Ir and NiAl, derived from measurements (three are those of functionals that match molecular beams, one of them RPBE), the mean absolute error was 0.41 eV (46% of the mean size) in rev-vdW-DF2, 0.50 (55%) in r²SCAN+rVV10, 0.35 (39%) in optB88-vdW and 0.16 (18%) in RPBE. On average rev-vdW-DF2 put the 7 from the gas 0.56 eV (77%) too low, the 5 splittings on the surface 0.29 eV (31%) too low and the 3 recombinations 0.28 eV (22%) too high. In rev-vdW-DF2, 29 differences between them of over 0.2 eV (0.87 on average) were 58% off, and 86% had the right sign. So rev-vdW-DF2 missed our pass mark (0.2 eV and 25%, with differences under 50% off and 85% right in sign). RPBE met it. Trends between faces are barely tested. No measured case had a halogen, a precursor or a large ligand, or was on Mo or a silicide.", "A random 162 steps were searched again on PET-MAD alone, about three times as hard and from another seed. In rev-vdW-DF2 its top was over 0.1 eV lower (about 14% of a typical barrier) in 24, and that much higher in 11. Only 10 of the lower ones were converged saddles that lead to the products, and those were at most 0.5 eV lower.", "As a test of the program alone, VASP made r²SCAN+rVV10 single points on the same structures for 1099 steps of smaller fragments without spin. Its barriers differed from our DFT code's by a mean 0.004 eV (0.6% of their mean size), and by at most 0.03."], "outcome": "The top is a saddle that was converged on DFT's forces, with a negative curvature along its mode. DFT relaxations from its two sides gave the structures before and after it. Those could stop at 0.05 eV/Å, so either may be a shelf and no true minimum.", "top_above_the_reactants_eV": {"rev-vdW-DF2": 0.05, "r²SCAN+rVV10": 0.06, "optB88-vdW": 0.08, "RPBE": 0.18, "range": "0.13 eV, of values near zero (0.03 eV without RPBE)"}, "top_above_the_free_molecule_eV": {"rev-vdW-DF2": -0.81, "r²SCAN+rVV10": -1.09, "optB88-vdW": -0.86, "RPBE": 0.82, "range": "1.91 eV, 213% of their mean size (0.28 eV without RPBE)", "signs": "differ, but only by RPBE's"}, "reaction_energy_eV": {"rev-vdW-DF2": -0.55, "r²SCAN+rVV10": -0.72, "optB88-vdW": -0.53, "RPBE": -0.35, "range": "0.37 eV, 69% of their mean size (0.19 eV without RPBE)", "signs": "agree"}, "rates": {"about": "By transition-state theory, at kT/h over the highest in free energy of the top and the two sides, with no tunnelling, diffusion or count of equivalent paths. Where two fragments meet, a constant is per site, and is to be multiplied by both coverages. The adsorbate's atoms vibrate harmonically on a rigid slab, with imaginary modes and those under 50 cm⁻¹ raised to that, which understates the entropy of what is loosely bound.", "°C": [200, 300, 400], "forward": {"rev-vdW-DF2_zero_point_change_to_the_top_eV": -0.03, "rev-vdW-DF2_prefactor_over_the_top_at_300_°C_per_s": "1.2e+13", "log10_rate_constant_per_s": {"rev-vdW-DF2": [12.8, 12.9, 13.0], "r²SCAN+rVV10": [12.8, 12.9, 12.9], "optB88-vdW": [12.5, 12.6, 12.7], "RPBE": [11.5, 11.8, 12.0], "range": [1.3, 1.1, 1.0], "range_without_RPBE": [0.3, 0.3, 0.3]}}, "backward": {"rev-vdW-DF2_zero_point_change_to_the_top_eV": 0.01, "rev-vdW-DF2_prefactor_over_the_top_at_300_°C_per_s": "5.6e+12", "log10_rate_constant_per_s": {"rev-vdW-DF2": [6.2, 7.4, 8.2], "r²SCAN+rVV10": [4.3, 5.8, 6.8], "optB88-vdW": [6.1, 7.3, 8.1], "RPBE": [7.0, 8.0, 8.7], "range": [2.7, 2.2, 1.9], "range_without_RPBE": [1.9, 1.6, 1.4]}}, "from_the_gas": {"about": "Of an ideal gas that is trapped at every collision, and then either leaves or takes this step, on 15 sites a nm².", "collisions_per_site_and_s_at_10_Pa": [3900.0, 3600.0, 3300.0], "log10_chance_per_collision": {"rev-vdW-DF2": [0.0, 0.0, 0.0], "r²SCAN+rVV10": [0.0, 0.0, 0.0], "optB88-vdW": [0.0, 0.0, 0.0], "RPBE": [-12.8, -11.1, -9.9], "range": [12.8, 11.1, 9.9], "range_without_RPBE": [0.0, 0.0, 0.0]}}}, "in_rev-vdW-DF2": {"apart": {"SiI3CH3*": "I to 1 Cu (×3)", "SiI2CH3*": "I to 2 Cu (×2)", "I*": "I to 3 Cu"}, "along_the_path": {"before": {"eV_against_the_top_on_the_structures_mesh": -0.02, "parting_Si5–I7_Å": 2.54, "bonded": "I to 2 Cu (×3)"}, "top": {"eV_against_the_top_on_the_structures_mesh": 0.0, "parting_Si5–I7_Å": 2.72, "bonded": "I to 2 Cu (×2); I to 3 Cu"}, "after": {"eV_against_the_top_on_the_structures_mesh": -0.45, "parting_Si5–I7_Å": 4.12, "bonded": "I to 2 Cu (×2); I to 3 Cu"}}, "at_the_top": {"bonds_to_the_slab_Å": {"I6–Cu(s)": [2.85, 2.91], "I7–Cu(s)": [2.78, 2.79, 3.05], "I8–Cu(s)": [2.89, 2.94]}, "own_bonds_Å": {"C1–H2": 1.1, "C1–H3": 1.1, "C1–H4": 1.1, "C1–Si5": 1.9, "Si5–I6": 2.62, "Si5–I7": 2.72, "Si5–I8": 2.6}, "bader_charge_e": -0.14, "bader_charges_e": {"C1": -0.71, "H2": 0.03, "H3": 0.03, "H4": 0.04, "Si5": 1.29, "I6": -0.28, "I7": -0.24, "I8": -0.3}, "work_function_eV": {"clean": 5.02, "with_it": 3.68}, "d_band_centre_of_the_bonded_atoms_when_clean_eV": -2.44, "largest_move_of_a_slab_atom_Å": 0.1, "wavenumbers_cm-1": "52i 15 18 23 38 40 49 56 60 72 99 139 146 256 272 645 697 718 1201 1388 1390 2941 3028 3030", "structure_Å": "C1 0.00 0.00 5.46; H2 -0.03 1.03 5.84; H3 0.88 -0.52 5.87; H4 -0.91 -0.53 5.77; Si5 0.11 0.03 3.56; I6 0.04 -2.40 2.59; I7 2.24 1.31 2.45; I8 -2.02 1.20 2.63; Cu(s) -1.31 -2.24 0.02; Cu(s) 1.26 -2.24 0.02; Cu(s) 2.54 -0.03 0.01; Cu(s) 1.25 2.21 0.01; Cu(s) 3.83 2.21 0.00; Cu(s) -2.59 -0.02 0.02; Cu(s) -1.30 2.21 0.02"}}, "notes": ["SiI3CH3* is taken as it lands from the gas, with no full bond from its Si to the slab. A form with one may be much lower, and may be the one in which it lands on another face.", "In RPBE the reactant lies above the free molecule at this structure, so that method's rates here mean little."], "run_times": ["a search for a fragment's poses with the learned potential PET-MAD (72 atoms): 477 s on 16 vCPUs (AMD EPYC).", "a search for a step's saddles with the learned potential PET-MAD (72 atoms): 1,078 s on 16 vCPUs (AMD EPYC).", "rev-vdW-DF2 search for a saddle and its ends in our DFT code, with the learned potential PET-MAD choosing the steps (72 atoms): 3,009 s on 16 vCPUs (Intel Xeon).", "rev-vdW-DF2 relaxation of a slab in our DFT code (64 atoms): 33 s on 16 vCPUs (AMD EPYC).", "rev-vdW-DF2 single point on a slab in our DFT code, with a search for lower electronic states, 3 runs (64 to 72 atoms): 22 to 1,884 s each on 16 vCPUs (AMD EPYC, Intel Xeon).", "r²SCAN+rVV10 single point on a slab in our DFT code, with a search for lower electronic states, 2 runs (64 to 72 atoms): 210 to 217 s each on 16 vCPUs (AMD EPYC, Intel Xeon).", "optB88-vdW single point on a slab in our DFT code, with a search for lower electronic states, 2 runs (64 to 72 atoms): 73 to 125 s each on 16 vCPUs (Intel Xeon).", "RPBE single point on a slab in our DFT code, with a search for lower electronic states, 2 runs (64 to 72 atoms): 50 to 114 s each on 16 vCPUs (AMD EPYC, Intel Xeon).", "searches for saddles and their ends with a learned potential, and not DFT (72 atoms): 23 s on one shared H100.", "rev-vdW-DF2 force constants of an adsorbate by finite differences in our DFT code, 2 runs (72 atoms): 496 to 540 s each on 16 vCPUs (AMD EPYC)."]}